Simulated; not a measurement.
{"formula": "Eu(SeO3)Cl", "space_group": "Pnma", "property": "band gap and magnetic moments under pressure", "method": {"name": "r²SCAN, from cells of slightly less and more volume with the shape and atoms relaxed, at 0 K", "program": "dft", "known_error": "In our tests of r²SCAN on nine mostly stiff crystals without moments, the gap's dE/d ln V was on average 1.0 eV from the measured one and its dE/dP 7 meV per GPa, though a soft crystal's error per GPa can be many times that, and those tests say nothing of a magnet's slopes."}, "notes": ["The remaining notes are on the crystal's structure and ground state.", "r²SCAN puts Eu's filled 4f levels too high, which narrows the gap of a compound of divalent Eu or closes it, and its volume can be 5% too small. It also binds trivalent Eu too weakly, by about 0.6 eV for each Eu atom beyond its usual error, in our test against measurement.", "Beside the open 4f shell of trivalent Ce, Eu or Yb, the gap in r²SCAN usually opens at the 4f levels, and was 4 to 8 times too narrow in our tests on five oxides.", "r²SCAN can choose the wrong magnetic order, or give one to a crystal that really has none."], "caution": "Some of these results are doubtful; see the notes after them.", "structure": {"cell": {"a": 7.311, "b": 7.104, "c": 8.96}, "sites": [["Eu", "4c", 0.1107, 0.25, 0.0402], ["Se", "4c", 0.2139, 0.25, 0.6345], ["Cl", "4c", 0.453, 0.25, 0.1794], ["O", "4c", 0.2567, 0.25, 0.8186], ["O", "8d", 0.1422, 0.5754, 0.0715]], "relaxed_in": "r²SCAN", "starting_structure": "a calculated one from the Materials Project"}, "values": {"gap_slope_with_pressure_meV_per_GPa": 16.4, "gap_slope_with_log_volume_eV": -0.51, "least_direct_gap_slope_with_log_volume_eV": -0.52, "log_moment_slope_with_log_volume": 0.04, "hydrostatic_bulk_modulus_GPa": 31.3}, "ground_state": {"method": "r²SCAN", "program": "dft", "energy_above_hull_meV_per_atom": 0, "band_gap_eV": 0.49, "magnetic_order": "antiferromagnetic", "kind_of_order_is_decided_in_this_method": false}, "notes_on_the_results": {"notes": ["With 2% less and more volume (steps of 0.02 in ln V), and the shape and atoms relaxed, in the same magnetic order, the pressure changes by +0.69 and −0.57 GPa, which is a bulk modulus of 31.3 GPa. Each 1% of volume changes a by 0.89%, b by 0.15% and c by −0.04%.", "The r²SCAN gap changes by +9 meV when squeezed and by −12 meV when stretched, so dE/d ln V is −0.51 eV and dE/dP is 16.4 meV per GPa.", "The least direct gap changes by +8 meV when squeezed and by −13 meV when stretched, so its dE/d ln V is −0.52 eV and its dE/dP is 16.7 meV per GPa. The two sides differ, so that slope is rough.", "The integral of the spin density's size, which is 1.05 μB per atom, changes by −0.07% when squeezed and by +0.07% when stretched, so d ln m/d ln V is 0.04.", "A slope of under 1 eV in the volume is within the method's error, so even its sign is unsure.", "The remaining notes are on the crystal's structure and ground state.", "Its Eu has a moment of about 6 μB, which marks it as trivalent, or nearly so. The real trivalent ion has no moment in its ground state, since its orbital moment, which is left out here, cancels its spin. r²SCAN also puts its one empty majority-spin 4f level at or just above the Fermi level, which closes any real gap or makes it far too narrow.", "The magnetic order is undecided, since the states that were compared may fill their orbitals differently.", "In its magnetic order, a distortion strains the crystal by up to 0.4% and shifts atoms by up to 0.03 Å, which is averaged out in the structure that is given."]}, "run_times": {"this_property": ["r²SCAN relaxation in a fixed cell, 7 runs (48 atoms, 48 k-points, spin-polarised): from 57 s (3 steps) to 5.0 min (5 steps) on 16 vCPUs, summing to 19 min.", "r²SCAN single point with band energies, 3 runs (48 atoms, 48 k-points, bands at 33 k-points, spin-polarised): 51 to 70 s each on 16 vCPUs (AMD EPYC), summing to 2.9 min.", "Together these used 5.7 vCPU-hours."]}}